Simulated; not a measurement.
{"formula": "KSnSb", "space_group": "P6_3mc", "property": "infrared spectrum", "method": {"name": "r²SCAN+rVV10, from the harmonic vibrations at Γ and the Born charges, with the response to a field in r²SCAN", "program": "dft", "known_error": "In our tests of r²SCAN on 200 measured infrared and Raman lines of 41 crystals, half of the frequencies were within 1.6% and nine in ten within 7%, soft ones worst, but no intensity was compared with a measurement."}, "notes": ["By symmetry, the optical modes are 3E2, seen in Raman spectra alone; 2A1 + 2E1, seen in both Raman and infrared spectra; and 3B1, seen in neither.", "Only a few kinds of bond are examined in naming a mode's motion, so it may also stretch others.", "The lines are at their harmonic, transverse frequencies. Stability away from Γ wasn't calculated. Intensities are areas, averaged over directions and for a mole of the formula as it's written. A relative one has the largest as 100, and is null where symmetry forbids the line. Brackets give the direction of the field that is absorbed. Only the main shares of the kinetic energy are given.", "The values leave out spin–orbit coupling.", "The remaining notes are on the crystal's structure and ground state.", "Without spin–orbit coupling, a narrow gap in r²SCAN+rVV10 of a compound of Sb, Te, Hg or Tl can be too wide as well as too narrow.", "With spin–orbit coupling a gap in r²SCAN+rVV10 is usually too narrow, so it needn't be nearer the real one than the gap without."], "caution": "Some of these results are doubtful; see the notes after them.", "structure": {"cell": {"a": 4.381, "c": 12.975}, "sites": [["K", "2b", "1/3", "2/3", 0], ["Sn", "2a", 0, 0, 0.2009], ["Sb", "2b", "1/3", "2/3", 0.3106]], "relaxed_in": "r²SCAN+rVV10", "starting_structure": "a measured one from the Crystallography Open Database"}, "values": {"infrared_active_lines": 4, "strongest_line_cm-1": 122, "its_intensity_km_per_mol": 83.2, "total_intensity_km_per_mol": 195, "highest_polar_longitudinal_frequency_cm-1": 178, "lines": [{"frequency_cm-1": 35, "symmetry": "E2", "relative_intensity": null, "raman_active": true, "kinetic_energy": "Sb 50%, Sn 50%"}, {"frequency_cm-1": 52, "symmetry": "B1", "relative_intensity": null, "raman_active": false, "kinetic_energy": "Sb 51%, Sn 49%"}, {"frequency_cm-1": 82, "symmetry": "E2", "relative_intensity": null, "raman_active": true, "kinetic_energy": "K 97%"}, {"frequency_cm-1": 91, "symmetry": "E1 (⊥ c)", "relative_intensity": 45, "raman_active": true, "kinetic_energy": "K 86%"}, {"frequency_cm-1": 122, "symmetry": "A1 (∥ c)", "relative_intensity": 100, "raman_active": true, "kinetic_energy": "K 86%"}, {"frequency_cm-1": 128, "symmetry": "B1", "relative_intensity": null, "raman_active": false, "kinetic_energy": "K 93%"}, {"frequency_cm-1": 158, "symmetry": "E1 (⊥ c)", "relative_intensity": 88, "raman_active": true, "kinetic_energy": "Sb 51%, Sn 49%", "motion": "stretches Sn–Sb"}, {"frequency_cm-1": 159, "symmetry": "E2", "relative_intensity": null, "raman_active": true, "kinetic_energy": "Sb 50%, Sn 48%", "motion": "stretches Sn–Sb"}, {"frequency_cm-1": 177, "symmetry": "A1 (∥ c)", "relative_intensity": 1, "raman_active": true, "kinetic_energy": "Sn 52%, Sb 47%", "motion": "stretches Sn–Sb"}, {"frequency_cm-1": 182, "symmetry": "B1", "relative_intensity": null, "raman_active": false, "kinetic_energy": "Sb 47%, Sn 46%", "motion": "stretches Sn–Sb"}]}, "ground_state": {"method": "r²SCAN+rVV10", "program": "dft", "energy_above_hull_meV_per_atom": 0, "magnetic_order": "none"}, "notes_on_the_results": {"notes": ["The second strongest line, at 158 cm⁻¹, is 88% as strong as the strongest, so a small error could make them change places.", "The Born charges, as means over directions and each element's atoms, are 1.13 for K, 0.53 for Sn and −1.66 for Sb. A line's dipole needn't follow from the mean Born charges, since their principal values run from 0.85 to 1.68 for K, from −0.48 to 1.04 for Sn and from −1.89 to −1.20 for Sb."]}, "run_times": {"this_property": ["r²SCAN+rVV10 finite-difference Γ-point phonons with their ground state (6 atoms, 243 k-points): 29 s on 16 vCPUs (AMD EPYC).", "r²SCAN DFPT permittivity and Born charges with their ground state (6 atoms, 243 k-points, further k-points of its own for the field's response): 7.8 min on 4 vCPUs (AMD EPYC 7R13).", "Together these used 39 vCPU-minutes."]}}